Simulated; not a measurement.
{"formula": "SrSnN2", "space_group": "I-42d", "property": "Raman spectrum", "method": {"name": "harmonic modes at Γ, from force constants, Born charges and Raman tensors by perturbation theory in r²SCAN, with Placzek's formula for a powder's areas at 532 nm and 300 K, off resonance", "program": "The DFT code, with our own scripts for the modes, their symmetries and their areas", "known_error": "In our tests on 40 insulators, half of 110 measured Raman lines were met within 1.4%, and nine in ten within 7%; the line of largest area was the one that is measured strongest in 8 of 10 crystals (whose spectra we took from memory), and no efficiency was set against a measured one."}, "notes": ["Strongest means of largest area. Widths aren't calculated, and a narrow line may stand taller.", "Only a few kinds of bond are examined in naming a mode's motion, so it may also stretch others.", "Stability away from Γ wasn't calculated.", "The values leave out spin–orbit coupling.", "The remaining notes are on the crystal's structure and ground state.", "The gap in r²SCAN is typically 20 to 30% too narrow, by our tests."], "caution": "Some of these results are doubtful; see the notes after them.", "structure": {"cell": {"a": 5.926, "c": 7.742}, "sites": [["Sr", "4a", 0, 0, 0], ["Sn", "4b", 0, 0, 0.5], ["N", "8d", 0.3167, 0.25, 0.125]], "relaxed_in": "r²SCAN", "starting_structure": "a calculated one from the Alexandria database"}, "values": {"lines_allowed_by_symmetry": 13, "strongest_line_cm-1": 492, "strongest_line_percent_of_area": 56, "strongest_line_efficiency_1e-9_per_cm_per_sr": 640, "total_efficiency_1e-9_per_cm_per_sr": 1100, "lines": [{"frequency_cm-1": 112, "symmetry": "B2", "area_percent_of_strongest": 2, "kinetic_energy_and_motion": "Sr 63%, Sn 28%"}, {"frequency_cm-1": 121, "symmetry": "B1", "area_percent_of_strongest": 3, "kinetic_energy_and_motion": "Sr 100%"}, {"frequency_cm-1": 159, "symmetry": "E", "area_percent_of_strongest": 6, "kinetic_energy_and_motion": "Sr 63%, Sn 34%"}, {"frequency_cm-1": 164, "symmetry": "E", "area_percent_of_strongest": 1, "kinetic_energy_and_motion": "Sr 94%"}, {"frequency_cm-1": 198, "symmetry": "B1", "area_percent_of_strongest": 8, "kinetic_energy_and_motion": "Sn 98%"}, {"frequency_cm-1": 204, "symmetry": "E", "area_percent_of_strongest": 2, "kinetic_energy_and_motion": "Sn 90%"}, {"frequency_cm-1": 234, "symmetry": "E", "area_percent_of_strongest": 31, "kinetic_energy_and_motion": "N 97%"}, {"frequency_cm-1": 258, "symmetry": "B2", "area_percent_of_strongest": 5, "kinetic_energy_and_motion": "N 83%, Sn 17%"}, {"frequency_cm-1": 479, "symmetry": "E", "area_percent_of_strongest": 3, "kinetic_energy_and_motion": "N 86%; stretches Sn–N"}, {"frequency_cm-1": 492, "symmetry": "A1", "area_percent_of_strongest": 100, "kinetic_energy_and_motion": "N 100%"}, {"frequency_cm-1": 530, "symmetry": "B1", "area_percent_of_strongest": 2, "kinetic_energy_and_motion": "N 98%; stretches Sn–N"}, {"frequency_cm-1": 604, "symmetry": "B2", "area_percent_of_strongest": 10, "kinetic_energy_and_motion": "N 96%; stretches Sn–N"}, {"frequency_cm-1": 641, "symmetry": "E", "area_percent_of_strongest": 6, "kinetic_energy_and_motion": "N 95%; stretches Sn–N"}], "optical_modes_by_where_symmetry_allows_them": {"Raman": "A1 + 3B1", "Raman and infrared": "3B2 + 6E", "neither Raman nor infrared": "2A2"}, "mean_electronic_permittivity": 5.85}, "ground_state": {"method": "r²SCAN", "program": "dft", "energy_above_hull_meV_per_atom": 0, "magnetic_order": "none"}, "notes_on_the_results": {"notes": ["In the vibration at 492 cm⁻¹, with the largest move of an atom taken as 0.1 Å, the first-order changes of length include +0.05 Å for Sn–N (2.08 Å long) and −0.07 Å for Sr–N (2.58 Å long).", "With a least direct gap of only 1.59 eV in r²SCAN, the Raman strengths are rough, and in our test a gap of 1.2 eV gave ZnO the wrong strongest line. They grow fast as a gap narrows, so any error in the gap shows in them, and a laser of 2.33 eV that is near the real gap, or above it, gives other strengths, by resonance.", "Polar modes are given at their transverse frequencies, with only the Raman area that is scattered within about 15 cm⁻¹ of those. Their longitudinal and oblique waves scatter at other frequencies, up to 698 cm⁻¹, and are left out of the lines, the total and the shares.", "The remaining notes are on the crystal's structure and ground state.", "In a separate calculation of its elastic constants at 0 K, a strain lowered the structure's energy, so it came out mechanically unstable. These values are for it undistorted."]}, "run_times": {"this_property": ["r²SCAN DFPT Γ-point phonons, permittivity and Born charges with their ground state (8 atoms, 5×5×5 k-mesh, further k-points of its own for the field's response): 35 s on 16 vCPUs (Intel Xeon).", "r²SCAN DFPT Raman tensors and χ⁽²⁾ with their ground state (8 atoms, 4×4×4 k-mesh, 7×7×7 k-mesh for the density and further k-points of its own for the field's response): 49 s on 16 vCPUs (AMD EPYC).", "Together these used 22 vCPU-minutes."]}}